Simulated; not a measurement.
{"formula": "CsNbB2O6", "space_group": "Pmn2_1", "property": "an insulator's quasiparticle gap, as photoemission measures it", "method": {"name": "G₀W₀, starting from the crystal as relaxed in r²SCAN", "program": "dft", "settings": {"start": "PBE"}, "as_run": ["G₀W₀ from PBE, by the DFT code, on the structure that r²SCAN relaxed in the DFT code, with the screening's full dependence on frequency and without spin–orbit coupling or phonons."], "by_quantity": ["band gap, least direct gap: G₀W₀ from PBE"], "in_general": "One step of many-body perturbation theory corrects a starting functional's band edges for screened exchange and correlation. Excitons, phonons and spin–orbit coupling, which usually lower absorption edges, are left out. Started from r²SCAN it averaged 0.1 eV above 24 simple solids' measured gaps, and started from HSE06 0.3, scattering by 0.2. From r²SCAN, shallow filled d levels left gaps too narrow, by 1.4 eV in CuCl and 0.5 in ZnO, probably partly because our basis is incomplete. The DFT code calculates the quasiparticle levels. Our own scripts extrapolate them in plane waves and k-points, interpolate the corrections onto the crystal's denser bands, and for heavy atoms may estimate spin–orbit coupling from its effect in r²SCAN.", "caveats": ["One step of GW depends on its start. From PBE it usually leaves gaps too narrow, most with shallow filled d levels, or where it more than doubles PBE's gap."]}, "notes": ["G₀W₀ from PBE, by the DFT code, on the structure that r²SCAN relaxed in the DFT code, with the screening's full dependence on frequency and without spin–orbit coupling or phonons."], "structure": {"cell": {"a": 7.579, "b": 3.996, "c": 9.766}, "sites": [["Cs", "2a", 0, 0.0305, 0], ["Nb", "2a", 0, 0.3859, 0.3897], ["B", "4b", 0.1632, 0.5111, 0.678], ["O", "2a", 0, 0.5346, 0.7439], ["O", "2a", 0, 0.937, 0.3889], ["O", "4b", 0.1765, 0.4408, 0.5429], ["O", "4b", 0.191, 0.4346, 0.2551]], "relaxed_in": "r²SCAN", "starting_structure": "a measured one from the Crystallography Open Database"}, "values": {"band_gap_by_G₀W₀_from_PBE_in_eV": 5.65, "least_direct_gap_by_G₀W₀_from_PBE_in_eV": 5.95, "excess_of_the_least_direct_gap_over_the_band_gap_by_G₀W₀_from_PBE_in_eV": 0.29}, "notes_on_the_results": {"notes": ["Band gap by G₀W₀: 5.65 eV, indirect, from the zone-boundary point k = (0, 0.5, 0) to Γ. The least direct gap is 5.95 eV, at Γ. Here k is in the reciprocal axes of the conventional cell.", "In PBE, G₀W₀'s two edge states lie 3.37 eV apart. With bare exact exchange in place of PBE's exchange and correlation they would lie 14.1 eV apart, so screening takes back 8.5 eV. The quasiparticles' weights Z are 0.74 at the top and 0.79 at the bottom.", "Convergence: 20 k-points, with the screening and the empty bands cut off at 100 eV, give an unconverged 5.40 eV. Extrapolating the mesh, from 8 and 20 points, changes that by 0.00 eV. Extrapolating the basis, by runs with harder PAW files and cutoffs of up to 260 eV on a coarser mesh, and by a remainder that is fitted to higher cutoffs in small cells, changes it by +0.26 eV. The numerical error is about ±0.08 eV, mostly from the basis.", "Spin–orbit coupling changes r²SCAN's gap by under 0.02 eV."], "on_the_method": {"caveats": ["The numerical error is about ±0.08 eV, mostly from the basis."], "uncertainty_of_the_calculation": {"band gap": "0.08 eV"}}}, "run_times": {"this_calculation": ["G₀W₀@PBE quasiparticle energies with their ground state, 4 runs (20 atoms): from 58 s (2 k-points, 736 bands, 100 eV screening cutoff) to 10 min (2 k-points, 1,487 bands, 165 eV screening cutoff) on 4 vCPUs (AMD EPYC), summing to 23 min.", "G₀W₀@PBE quasiparticle energies with their ground state, 2 runs (20 atoms): 5.9 min (2 k-points, 2,879 bands, 260 eV screening cutoff) and 9.0 min (20 k-points, 736 bands, 100 eV screening cutoff) on 16 vCPUs.", "r²SCAN single point with band energies (20 atoms, 36 k-points, bands at 8 k-points): 20 s on 4 vCPUs (AMD EPYC).", "r²SCAN+SOC single point with band energies (20 atoms, 36 k-points, with a search for the band edges over many further k-points): 30 s on 16 vCPUs (AMD EPYC).", "Together these used 5.7 vCPU-hours."]}}